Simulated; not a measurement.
{"formula": "BaSr3Ti4O12", "space_group": "I4mm", "property": "point defect", "of": {"defect": "O vacancy", "site": ["O", "8c", 0.2472, 0.2472, 0.5089]}, "method": {"name": "HSE06 supercell at one k-point, with the atoms relaxed from where r²SCAN left them after a search in PBEsol, and corrected for its size", "program": "VASP 6.6.1, with our DFT code for the band gap and the permittivities, and pydefect 0.10.1 for the correction", "known_error": "Seven anion vacancies' levels were 0.5 eV from measured ones on average; those tests had no relaxation in the hybrid."}, "notes": ["An element's sites are numbered in the order in which the structure lists them.", "A shallow level's depth isn't the hybrid's own, since the model takes its mass and permittivity from the study in r²SCAN. In such a compound of Ti, HSE06's gap may be too wide as well as too narrow, and the levels' depths err with it.", "The remaining notes are on the crystal's structure and ground state.", "The gap in r²SCAN is typically 20 to 30% too narrow, by our tests."], "caution": "Some of these results are doubtful; see the notes after them.", "values": {"host_band_gap_eV": 3.46, "stable_charges": [2, 1, 0], "further_charges_may_be_stable": true, "transition_levels": [{"charges": "+2/+1", "above_valence_band_eV": 3.46, "below_conduction_band_eV": 0.0, "kind": "shallow donor"}, {"charges": "+1/0", "above_valence_band_eV": null, "below_conduction_band_eV": null}]}, "structure": {"cell": {"a": 7.844, "c": 7.927}, "sites": [["Ba", "2a", 0, 0, 0.0004], ["Sr", "2a", 0, 0, 0.4955], ["Sr", "4b", 0, 0.5, 0.4962], ["Ti", "8c", 0.2497, 0.2497, 0.744], ["O", "8c", 0.2472, 0.2472, 0.5089], ["O", "8d", 0.2512, 0, 0.2589], ["O", "8d", 0.2527, 0, 0.7565]], "relaxed_in": "r²SCAN", "starting_structure": "an ordered model of a disordered alloy, made by putting other elements into a structure from the Materials Project or the Crystallography Open Database and relaxing it with the learned potential PET-OMat"}, "ground_state": {"method": "r²SCAN", "program": "our DFT code", "energy_above_hull_meV_per_atom": 5, "magnetic_order": "none"}, "notes_on_the_results": {"notes": ["By its imaginary polar vibration the perfect crystal would distort at 0 K, and these numbers are for the undistorted form.", "Charges from +2 to 0 were calculated, in a supercell of 80 atoms whose images lie 11.1 Å apart. There, at one mean-value k-point, away from Γ, VASP relaxed 18 defect structures with PBEsol, and then, with r²SCAN, the best at each charge that the defect held. A relaxation stops, often at its first step in the second functional, once it is predicted to gain under 4 meV more in the first or 8 meV in the second, and that gain is counted. One that runs out of steps may have up to 50 meV left. The size correction (after Kumagai and Oba) uses a static permittivity taken as 54 to over 200 by axis. In our DFT code's perturbation theory with r²SCAN a polar vibration is imaginary, at 67i cm⁻¹, so the crystal has no static permittivity of its own, and that vibration is taken as real and very soft. Each of three sites of O had its own search through the charges. The numbers here are for the site O1, on which the defect costs least in r²SCAN, to within 0.1 eV, in mid-gap.", "VASP then relaxed the perfect cell and two of the defect's structures in HSE06, on the same lattice. The perfect cell's atoms moved by up to 0.03 Å, which gained 0.08 eV, and the defect's structures were given the same moves beforehand. The valence-band top is the perfect cell's highest level, moved by r²SCAN's step from its k-point to the true top. The gap of 3.46 eV is HSE06's by our DFT code on r²SCAN's structure, plus the 0.12 eV by which relaxing widened it at the cell's k-point.", "With r²SCAN, VASP also ran the states that are stable or nearly so in a larger supercell, of 160 atoms whose images lie 13.6 Å apart, but at a charge of +1, a carrier that was held in the first cell didn't stay localised there. So they all keep the first cell's energies, of which that state's is less sure than usual.", "As the Fermi level rises through the gap, the defect's charge goes from +2 to +1, then 0. (+2/+1) is shallow: no deeper state of its electron was found, and a hydrogen-like model with a calculated band mass of 0.64 free-electron masses binds it by under 0.01 eV. (+1/0) isn't settled: at a charge of 0, its electron might trap itself in so polar a crystal, and no distortion that would trap it was calculated. It isn't known whether the defect can turn negative.", "Counting from the valence-band top, the study from r²SCAN's energies, in HSE06's gap of 3.34 eV on r²SCAN's structure, has (+2/+1) at 3.18 eV; (+1/0) not settled. That study's energy at a charge of +1 isn't plain r²SCAN's, whose self-interaction tends to spread a carrier. The trapped electron's energy is taken from its orbital, as calculated in the same structure without that carrier. Not all of that study's levels are settled.", "At a charge of +2, its 2 nearest Ti (at first 1.83 to 2.14 Å away) move about 0.2 Å outwards.", "The defect's own relaxation in HSE06 gained 0.08 eV at +2 and 0.06 eV at +1.", "The levels on the other sites are only for information, and are from r²SCAN's energies, counted from HSE06's valence-band top. On O2 it costs 0.02 eV more in mid-gap, and has (+2/+1) at 3.23 eV; (+1/0) not settled. On O3 it costs 0.07 eV more in mid-gap, and has (+2/+1) at 3.24 eV; (+1/0) not settled. So a lower state on another site may have been missed.", "Another form of this crystal is 1 meV per atom lower, so this one may be unstable to a distortion that this supercell can't hold."]}, "run_times": {"this_property": ["Our DFT code, r²SCAN single point, 2 runs (20 atoms): 15 s (32 k-points) and 28 s (192 k-points) on 4 vCPUs (AMD EPYC).", "Our DFT code, HSE06 single point (20 atoms, 32 k-points): 29 s on 16 vCPUs (AMD EPYC).", "Our DFT code, r²SCAN single point with band energies (20 atoms, 5×5×5 k-mesh, bands at 4 k-points): 25 s on 4 vCPUs (AMD EPYC).", "Our DFT code, r²SCAN DFPT Γ-point phonons, permittivity and Born charges with their ground state (20 atoms, 4×4×4 k-mesh, further k-points of its own for the field's response): 5 s on one H100 GPU.", "pydefect, finite-size charge corrections, 27 runs: 2 to 3 s each on 4 vCPUs, summing to 65 s.", "Its runs, timed or not, include those on the perfect crystal, and the semilocal search for the defect's structures."]}}